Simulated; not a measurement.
{"formula": "Ba4Mn3TiO12", "space_group": "R-3m", "property": "relaxed structure and formation energy", "method": {"name": "r²SCAN+U (U = 1.7 eV on Mn and 1.4 eV on Ti)", "program": "dft", "known_error": "On oxides and halides with a U in our tests, it missed measured formation enthalpies by 0.03 eV per atom and volumes by 1% on average. Its competing phases and elements may have used any of our builds. Put on one zero, their energies agreed within 0.13 meV per atom in nine of ten, but about one magnetic run in fifty ended in another state."}, "notes": ["A learned potential took the relaxation's first steps, and DFT finished it. No distortion of lower symmetry was looked for, except any that an order of spins or orbitals brings, so the crystal may be unstable against one.", "The hull is built from a list of measured and predicted phases of these elements, in the same method. Most of those were relaxed by a learned potential and then loosely by DFT, which in a few left the potential's cell as it was.", "The energies of the metals with a U, and of O₂, F₂ and Cl₂, each have a shift that is fitted to measured formation enthalpies.", "A label such as Ba1 counts that element's sites, in the structure's order.", "The formation energy is relative to bcc Ba, Mn's fitted energy, Ti's fitted energy and O₂'s fitted energy.", "Our list of phases has no other structure of this formula, so none was compared.", "Its gap is called direct or indirect in the zone of the magnetic cell, which is twice as large as the crystal's primitive cell and folds its bands.", "In our tests on oxides, the gap in r²SCAN with a U missed measured ones by 0.5 eV on average, and was about as often too wide as too narrow.", "r²SCAN+U can choose the wrong magnetic order, or give one to a crystal that really has none."], "structure": {"cell": {"a": 5.667, "c": 27.799}, "sites": [["Ba", "6c", 0, 0, 0.2125], ["Ba", "6c", 0, 0, 0.3729], ["Mn", "3a", 0, 0, 0], ["Mn", "6c", 0, 0, 0.0901], ["Ti", "3b", 0, 0, 0.5], ["O", "18h", 0.1471, 0.8529, 0.956], ["O", "18h", 0.1662, 0.8338, 0.1263]], "relaxed_in": "r²SCAN+U (U = 1.7 eV on Mn and 1.4 eV on Ti)", "before_relaxation": {"source": "a guess, made by putting other elements into another crystal's structure, and relaxing or resizing it with learned potentials", "space_group": "R-3m", "cell": {"a": 5.654, "c": 27.769}, "sites": [["Ba", "6c", 0, 0, 0.2129], ["Ba", "6c", 0, 0, 0.3727], ["Mn", "3a", 0, 0, 0], ["Mn", "6c", 0, 0, 0.0905], ["Ti", "3b", 0, 0, 0.5], ["O", "18h", 0.1475, 0.8525, 0.956], ["O", "18h", 0.1659, 0.8341, 0.1262]]}}, "values": {"formation_energy_eV_per_atom": -2.769, "energy_above_hull_meV_per_atom": 0, "band_gap_eV": 2.49, "gap_is_direct": true, "least_direct_gap_eV": 2.49, "density_g_per_cm3": 6.15, "volume_Å3_per_atom": 12.88, "magnetic_order": "antiferromagnetic", "kind_of_order_is_decided_in_this_method": true, "net_moment_μB_per_formula_unit": 0.0, "dimensions_of_bonding": 3, "is_polar": false, "nearest_neighbours_Å": {"Mn–O": 1.89, "Ti–O": 1.99, "Ba–O": 2.81}, "neighbours": {"Ba1": "12 O (3 at 2.81, 6 at 2.84 and 3 at 2.90 Å) [BaO₁₂ cuboctahedron]", "Ba2": "12 O (6 at 2.84, 3 at 2.91 and 3 at 2.96 Å) [BaO₁₂ anticuboctahedron]", "Mn1": "6 O at 1.89 Å [MnO₆ octahedron, angles 83 to 97°]", "Mn2": "6 O (3 at 1.92 and 3 at 1.93 Å) [MnO₆ octahedron, angles 81 to 95°]", "Ti": "6 O at 1.99 Å [TiO₆ octahedron]", "O1": "2 Mn at 1.89 and 1.93 Å (82° apart) and 4 Ba (1 at 2.81, 2 at 2.84 and 1 at 2.96 Å)", "O2": "1 Mn at 1.92 Å, 1 Ti at 1.99 Å (Mn–O–Ti 177°) and 4 Ba (2 at 2.84, 1 at 2.90 and 1 at 2.91 Å)"}, "shortest_distances_of_other_pairs_Å": {"Mn–Mn": 2.5, "Ba–Mn": 3.38, "Ba–Ti": 3.51, "Mn–Ti": 3.9, "Ba–Ba": 3.94}, "lowest_mixture_of_other_formulas": [{"formula": "BaMnO3", "space_group": "P6_3mc", "share_of_atoms": 0.5, "formation_energy_eV_per_atom": -2.539, "structure_is_from": "the Materials Project"}, {"formula": "Ba2MnTiO6", "space_group": "R3m", "share_of_atoms": 0.5, "formation_energy_eV_per_atom": -2.986, "structure_is_from": "our own calculations"}], "energy_above_that_mixture_meV_per_atom": -6}, "notes_on_the_results": {"notes": ["Through its 12 O, Ba1 shares faces with 7 Ba, 4 Mn and 3 Ti, and corners with 9 Ba and 3 Mn. Through its 12 O, Ba2 shares faces with 7 Ba, 6 Mn and 1 Ti, and corners with 9 Ba and 3 Mn. Through its 6 O, Mn1 shares faces with 6 Ba and 2 Mn, and corners with 6 Ba. Through its 6 O, Mn2 shares faces with 7 Ba and 1 Mn, and corners with 3 Ba and 3 Ti. Through its 6 O, Ti shares faces with 8 Ba, and corners with 6 Mn.", "The relaxed crystal is itself among the listed phases, one built by analogy with a form of Ba₄CeMn₃O₁₂.", "Occupations of the d shells' natural orbitals, out of 1 for each spin, with U = 1.7 eV on Mn and 1.4 eV on Ti: Mn1, majority 0.99 × 3, 0.49 × 2 and minority 0.34 × 2, 0.14 × 3; Mn2, majority 0.99 × 3, 0.49 × 2 and minority 0.32 × 2, 0.15, 0.14 × 2; Ti, 0.27 × 2, 0.19 × 3 in both spins."]}, "run_times": {"relaxation_and_ground_state": ["The learned potential PET-OMat, first guess at the structure, which DFT may not use (20 atoms): 8 s on 4 vCPUs (Intel Xeon).", "r²SCAN+U single point, 8 runs: from 10 s (20 atoms, 32 k-points, light settings) to 30 s (40 atoms, 16 k-points, spin-polarised, light settings) on 4 vCPUs (AMD EPYC), summing to 2.3 min.", "r²SCAN+U single point, 7 runs (spin-polarised): from 12 s (40 atoms, 16 k-points, light settings) to 33 s (40 atoms, 100 k-points) on 16 vCPUs (AMD EPYC), summing to 2.0 min.", "r²SCAN+U relaxation, 3 runs (spin-polarised): from 11 s (20 atoms, 32 k-points, 6 steps) to 30 s (40 atoms, 16 k-points, 6 steps) on 16 vCPUs (AMD EPYC), summing to 54 s.", "r²SCAN+U single point with band energies, 2 runs (40 atoms, 100 k-points, spin-polarised): 40 s (bands at 14 k-points) and 41 s (bands at 35 k-points) on 16 vCPUs.", "Together these used 79 vCPU-minutes."]}}